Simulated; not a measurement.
{"title": "Electromigration barriers: the Si vacancy on Pd2Si(11-20)", "crystal": {"formula": "Pd2Si", "structure": "Fe2P type", "space group": "P-62m (189)"}, "face": "An ideal cut, bare and relaxed, with no search for a reconstruction or segregation. It has Pd outermost. Of this plane's 5 ideal cuts it's the lowest in r²SCAN, at the exact composition. Those cuts are all between whole layers. A face with only part of its top layer wasn't among them, and can be lower.", "method": "Plane-wave PAW DFT, in a periodic slab of 208 atoms, 8.3 Å thick, with its lowest layers held, about 15 Å of vacuum and a dipole correction, at the perfect crystal's lattice at 0 K, with no spin–orbit coupling or zero-point energy. The learned potential PET-MAD proposed the starting structures, and gives none of the values. Structures and vibrations are r²SCAN's, without spin, with 0.25 eV of Gaussian smearing and k-points about 0.18 Å⁻¹ apart. Energies are single points on an interpolated mesh that is twice as fine, extrapolated from 0.15 eV of smearing to none, each with a search for lower electronic and magnetic states at 0.28 Å⁻¹. PBEsol and RPBE take those structures, scaled to their own volumes of the crystal. The smooth cutoff's middle is 390 eV in r²SCAN and 360 eV in the others. In our usual cell, of 78 sites, the defect came too near its own image, so the whole search was repeated in this wider one. The runs below include every cell's, and our tests of size began from the usual cells. The chemical potentials come from a bulk cell of 108 sites. The vibrations of form 2 and form 3 were run separately, in 84 minutes on an H100, and aren't among its listed runs.", "lab_check": "This method missed its lab check. The main method differed from 11 measured barriers of a metal's own adatom, on faces of Al, Cu, Ir, Rh and W, by 22% on average (9 too high), and gave no value for 1 more. Our limit for passing is 20%. Vacancies, formation energies and compounds' faces are unchecked.", "our_tests": "In r²SCAN, on pure metals, larger slabs moved 47 defects' easiest barriers on average by 5% of their mean size (0.29 eV at most, and 8 by over 10%), their formation energies by 10% (0.22 eV, and 22), and 39 activation energies by 4% (0.28 eV, and 7). Denser k-points moved barriers and activation energies by under 1% on average, and δD's prefactor by up to twofold. Compounds' faces weren't tested so. A search can miss a lower form or route. ", "about": "As this defect travels it carries 1 Si atom the other way. A migration barrier is the highest saddle of the lowest route found on which the defect advances without end, over the lowest form that has the same atoms, which needn't lie on that route. How much it carries depends on its number too, so the activation energy adds its formation energy, with atoms taken from or given to the bulk. That is an effective energy at 300 °C, with the chemical potentials that the bulk's single defects set at the exact composition. δD is its number per area in equilibrium, with its vibrations' entropy, times its diffusion coefficient and an atom's volume, on a terrace with no steps or thermal expansion. Neither δD nor the activation energy is given where it forms for under 0.15 eV in this slab, since a face with so cheap a defect wouldn't stay as it was cut. Rates are from classical harmonic transition-state theory, with the forms in equilibrium with each other, and are poor for barriers under about 0.15 eV. All methods use r²SCAN's vibrations of all the free atoms, in which any mode under 0.3 THz counts as that, but for a saddle's unstable one. Diffusion is that of a walk on the listed hops. A hop with no prefactor of its own takes that of r²SCAN's limiting one, and a form with no vibrations of its own takes the entropy of r²SCAN's lowest. The walk's count of parallel paths can be threefold off. The temperatures stand for a working chip, an accelerated test and the hottest step in making its wiring, at zero pressure. The current's force isn't calculated here. Lengths are in Å, volumes in Å³, charges in e and moments in μB. Directions have three indices. Bader charges are rough, and are left out where the program found their basins unstable. In r²SCAN the Si vacancy on (11-20) rests at 0 K as Pd vacancy and Pd on Si's site, which is 0.25 eV lower, and its barrier counts from there.", "search": {"about": "The potential tried hops of near atoms of either element into an empty site, and of two in a chain where one alone fell back. The defect had to stay within about 5 Å across, with at most three further misplaced atoms or empty sites, and no deeper than 1.6 Å. That width left out its displaced neighbours. A second search, from another seed, went on from the first. It sought no saddle over 7 eV. r²SCAN screened the likely hops by single points, and refined the lowest routes by climbing-image elastic bands.", "on the potential": {"forms": 47, "elastic bands": 448}}, "effective formation energy of its lowest form, eV": {"spread": "0.30 eV, or 32% of their mean size"}, "supercell": [[14.0048, -11.2088, 0.0], [14.0048, 11.2088, 0.0], [0.0, 0.0, 24.0]], "forms, with energies over each method's lowest": [{"form": 1}, {"form": 2}, {"form": 3}, {"form": 4}, {"form": 5}, {"form": 6}, {"form": 7}], "hops, with energies likewise": [{"hop": 1, "from form": 1, "to form": 1, "moves": ["Si goes 1.24 Å", "Pd goes 0.97 Å, from Si's site to off the sites", "Pd goes 0.97 Å, from off the sites to Si's site"]}, {"hop": 2, "from form": 1, "to form": 2, "moves": ["Si goes 1.49 Å, from off the sites to Si's site", "Pd goes 1.04 Å, from off the sites to Pd's site"]}, {"hop": 3, "from form": 2, "to form": 5, "moves": ["Pd goes 1.93 Å, from Si's site to Pd's site"], "note": "To within 0.15 Å, its saddle is also that of hop 4, and they share its rate in the diffusion."}, {"hop": 4, "from form": 1, "to form": 5, "moves": ["Pd goes 1.96 Å, from Si's site to Pd's site", "Si goes 1.48 Å, from off the sites to Si's site", "Pd goes 1.05 Å, from off the sites to Pd's site"], "note": "To within 0.15 Å, its saddle is also that of hop 3, and they share its rate in the diffusion."}, {"hop": 5, "from form": 5, "to form": 2, "moves": ["Si goes 2.98 Å, from Si's site to Si's site", "Pd goes 1.66 Å, from Pd's site to Si's site"]}, {"hop": 6, "from form": 4, "to form": 7, "moves": ["Si goes 1.43 Å, from off the sites to Si's site", "Si goes 1.11 Å", "Pd goes 1.1 Å, from off the sites to Pd's site", "Si goes 1.06 Å"]}, {"hop": 7, "from form": 4, "to form": 6, "moves": ["Pd goes 1.71 Å, from Si's site to off the sites", "Si goes 1.65 Å, from Pd's site to Si's site", "Pd goes 0.95 Å, from off the sites to Pd's site"]}, {"hop": 8, "from form": 3, "to form": 6, "moves": ["Pd goes 2.68 Å, from Pd's site to off the sites", "Si goes 1.16 Å, from Si's site to off the sites"]}, {"hop": 9, "from form": 2, "to form": 7, "moves": ["Si goes 2.69 Å, from Si's site to Pd's site"]}], "directions": {"along [001]": {"migration barrier, eV": {"spread": "0.25 eV, or 39% of their mean size"}, "activation energy, with its formation, eV": {"spread": "0.56 eV, or 35% of their mean size"}, "rates": {"log10 of the passages over one such saddle each way, per second, over the number of defects in the lowest form": {"100 °C": {"spread": 3.4}, "300 °C": {"spread": 2.2}, "400 °C": {"spread": 1.9}}}, "log10 of δD, in cm³/s": {"100 °C": {"spread": 8.2}, "300 °C": {"spread": 5.5}, "400 °C": {"spread": 4.7}}, "doubts": ["Some of these results are doubtful; see the notes after them."], "notes_on_the_results": {"doubts": ["Hop 5's Vineyard prefactor from form 3 is 0.00045 THz, about a hundredfold or more from our hops' median. We haven't tested whether the harmonic approximation holds there, so the rates or diffusion that rest on it, in r²SCAN, PBEsol and RPBE, may be far off."]}}, "across [001]": {"migration barrier, eV": {"spread": "0.22 eV, or 19% of their mean size"}, "activation energy, with its formation, eV": {"spread": "0.45 eV, or 22% of their mean size"}, "rates": {"log10 of the passages over one such saddle each way, per second, over the number of defects in the lowest form": {"100 °C": {"spread": 2.9}, "300 °C": {"spread": 1.9}, "400 °C": {"spread": 1.7}}}, "log10 of δD, in cm³/s": {"100 °C": {"spread": 6.8}, "300 °C": {"spread": 4.6}, "400 °C": {"spread": 4.0}}, "doubts": ["Some of these results are doubtful; see the notes after them."], "notes_on_the_results": {"doubts": ["Hop 9's Vineyard prefactor from form 3 is 0.00089 THz, about a hundredfold or more from our hops' median. We haven't tested whether the harmonic approximation holds there, so the rates or diffusion that rest on it, in r²SCAN, PBEsol and RPBE, may be far off."]}}}, "doubts": ["Some of these results are doubtful; see the notes after them."], "notes_on_the_results": {"doubts": ["In r²SCAN the Pd adatom on (11-20) forms for under 0.15 eV, so in equilibrium this face wouldn't stay as it was cut.", "In r²SCAN the Pd vacancy on (11-20) forms for under 0.15 eV, so in equilibrium this face wouldn't stay as it was cut.", "The crystal distorts easily: one vacancy or antisite can shift half of the bulk cell's atoms by about 0.08 Å or more, so its defects' energies and entropies may depend on the cell more than most crystals' do.", "The perfect crystal is close to unstable: its cell's softest vibration, of 0.4 THz, goes to 0.8i THz when its lengths grow by 1%. So its harmonic entropies and prefactors, and the numbers of defects and rates that rest on them, may be off tenfold or more."]}, "run_times": ["r²SCAN relaxation of the crystal, and its stresses in each functional, in the DFT code (9 atoms): 95 s on 16 vCPUs (AMD EPYC).", "r²SCAN relaxation of the clean face in the DFT code (26 atoms): 19 s on 16 vCPUs (AMD EPYC).", "r²SCAN relaxation, 10 runs (77 to 78 atoms): 49 to 378 s each on 16 vCPUs (AMD EPYC, Intel Xeon).", "r²SCAN single point, with a search for lower electronic states, in the DFT code, 31 runs (77 to 78 atoms): 237 to 1,981 s each on 16 vCPUs (AMD EPYC, Intel Xeon).", "PBEsol single point, with a search for lower electronic states, in the DFT code, 31 runs (77 to 78 atoms): 113 to 1,280 s each on 16 vCPUs (AMD EPYC, Intel Xeon).", "RPBE single point, with a search for lower electronic states, in the DFT code, 31 runs (77 to 78 atoms): 127 to 595 s each on 16 vCPUs (AMD EPYC, Intel Xeon).", "r²SCAN vibrations in the DFT code (78 atoms): 1,043 s on 16 vCPUs (AMD EPYC).", "search for forms and paths on a learned potential, 2 runs (77 to 207 atoms): 1,290 to 9,570 s each on 16 vCPUs (AMD EPYC).", "r²SCAN single points on proposed structures in the DFT code, 9 runs (77 to 207 atoms): 200 to 805 s each on 16 vCPUs (AMD EPYC, Intel Xeon).", "r²SCAN climbing-image elastic band in the DFT code, 10 runs (77 atoms): 369 to 1,955 s each on 16 vCPUs (AMD EPYC, Intel Xeon).", "r²SCAN climbing-image elastic band in the DFT code, 32 runs (77 to 207 atoms): 24 to 221 s each on one H100.", "r²SCAN relaxation, 27 runs (77 to 208 atoms): 9 to 37 s each on one H100.", "r²SCAN vibrations, for some of the atoms, in the DFT code, 44 runs (77 to 207 atoms): 129 to 521 s each on one H100.", "r²SCAN single point, with a search for lower electronic states, in the DFT code, 18 runs (207 to 208 atoms): 42 to 69 s each on one H100.", "PBEsol single point, with a search for lower electronic states, in the DFT code, 18 runs (207 to 208 atoms): 18 to 37 s each on one H100.", "RPBE single point, with a search for lower electronic states, in the DFT code, 18 runs (207 to 208 atoms): 18 to 34 s each on one H100.", "r²SCAN vibrations in the DFT code (208 atoms): 177 s on one H100.", "r²SCAN single points on proposed structures in the DFT code, 8 runs (207 atoms): 29 to 41 s each on one H100.", "r²SCAN single point, with a search for lower electronic states, in the DFT code, in which at least one calculation stopped for want of memory, 6 runs (207 atoms): 1,164 to 5,927 s each on 16 vCPUs (AMD EPYC, Intel Xeon).", "PBEsol single point, with a search for lower electronic states, in the DFT code, in which at least one calculation stopped for want of memory, 8 runs (207 atoms): 380 to 838 s each on 16 vCPUs (AMD EPYC, Intel Xeon).", "RPBE single point, with a search for lower electronic states, in the DFT code, in which at least one calculation stopped for want of memory, 3 runs (207 atoms): 498 to 521 s each on 16 vCPUs (Intel Xeon).", "r²SCAN vibrations, for some of the atoms, in the DFT code, in which at least one calculation stopped for want of memory, 17 runs: 291 to 839 s each on 16 vCPUs (AMD EPYC, AMD EPYC 9755, Intel Xeon, Intel Xeon 6975P-C, Intel Xeon Platinum 8488C).", "search for forms and paths on a learned potential (207 atoms): 4,491 s on 32 vCPUs (AMD EPYC)."]}